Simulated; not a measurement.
{"formula": "CH5ClN6", "space_group": "P2_1/c", "property": "orbital make-up of the electronic states", "method": {"name": "r²SCAN+rVV10, with Löwdin's projections of the states", "program": "our DFT code", "known_error": "In our tests on 61 crystals, our DFT code and VASP agreed within 0.05 eV on a centre and 1 point on a share nine times in ten, but another choice of orbitals often changes a share by 10 to 60% of itself, and typically moves a centre by 0.1 eV, or by 0.3 for an early metal's d and 0.7 for a metal's p."}, "notes": ["Our DFT code projects the states on free atoms' orbitals, made orthogonal by Löwdin's method, and our own script averages over energy, so counts and shares are approximate.", "A shell's centre is the mean energy of the middle 80% of its filled states, over all its element's atoms, and its marks are the means around their 10% and 90% points. Its count includes its share of the bonds, so a formally empty shell has one too.", "Energies are from the valence-band top, and states are counted down to −12 eV. A shell may have gaps between its marks, so its centre is a mean and needn't be a level. Weight in a distant band can pull a mark far out, and the centre too.", "The shares of the highest filled and the lowest empty state are means over any states that are degenerate with them. Those within 0.3 eV can differ, since a flatter band nearby can outweigh that state.", "The rest of the states lies in shells that aren't named, such as most elements' outer s, or in no orbital, as between the atoms.", "The remaining notes are on the crystal's structure and ground state.", "In a crystal of molecules, the gap in r²SCAN+rVV10 was typically 35 to 45% narrower than by G₀W₀ in our tests."], "caution": "Some of these results are doubtful; see the notes after them.", "structure": {"cell": {"a": 4.747, "b": 23.804, "c": 5.794, "beta": 125.82}, "sites": [["C", "4e", 0.2525, 0.0901, 0.2745], ["H", "4e", 0.3589, 0.0406, 0.6267], ["H", "4e", 0.2436, 0.6927, 0.1021], ["H", "4e", 0.2829, 0.6194, 0.8885], ["H", "4e", 0.3599, 0.1995, 0.3307], ["H", "4e", 0.3984, 0.1763, 0.0695], ["N", "4e", 0.0264, 0.5924, 0.4927], ["N", "4e", 0.1094, 0.5268, 0.2746], ["N", "4e", 0.2038, 0.0501, 0.4109], ["N", "4e", 0.2422, 0.5525, 0.5117], ["N", "4e", 0.4467, 0.6198, 0.1077], ["N", "4e", 0.5053, 0.1755, 0.2868], ["Cl", "4e", 0.2754, 0.1981, 0.6773]], "relaxed_in": "r²SCAN+rVV10", "starting_structure": "a measured one from the Crystallography Open Database"}, "values": {"filled_shells": {"C 2p": {"electrons_per_atom": 2.0, "centre_eV": -6.45, "lower_mark_eV": -11.3, "upper_mark_eV": -1.8}, "H 1s": {"electrons_per_atom": 0.5, "centre_eV": -7.65, "lower_mark_eV": -10.4, "upper_mark_eV": -3.7}, "N 2p": {"electrons_per_atom": 3.5, "centre_eV": -5.38, "lower_mark_eV": -10.5, "upper_mark_eV": -1.0}, "Cl 3p": {"electrons_per_atom": 5.7, "centre_eV": -0.76, "lower_mark_eV": -1.3, "upper_mark_eV": -0.3}}, "shares_within_0.3_eV_of_the_valence_band_top_percent": {"N 2p": 61, "Cl 3p": 31, "C 2p": 3, "H 1s": 1, "the rest": 3}, "shares_within_0.3_eV_of_the_conduction_band_bottom_percent": {"N 2p": 91, "C 2p": 3, "the rest": 6}, "shares_of_the_highest_filled_state_percent": {"N 2p": 71, "Cl 3p": 21, "C 2p": 4, "H 1s": 1, "the rest": 4}, "shares_of_the_lowest_empty_state_percent": {"N 2p": 90, "C 2p": 3, "the rest": 7}}, "ground_state": {"method": "r²SCAN+rVV10", "program": "our DFT code", "energy_above_hull_meV_per_atom": 292, "magnetic_order": "none"}, "notes_on_the_results": {"notes": ["What a shell has below the lowest energy that is counted, as in the 2s bands of N, O and F, is left out, so its count can be short. That limit may run through a band here, so the marks and centres of C 2p, H 1s and N 2p may depend on it."]}, "run_times": {"this_property": ["Our DFT code, r²SCAN+rVV10 single point with density of states (52 atoms, 108 k-points, 432-point k-mesh for the density of states): 57 s on 16 vCPUs (AMD EPYC)."]}}